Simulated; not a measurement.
{"material": "amorphous Si₄₆Al₃₃Ge₂₁ oxide", "family": "silicate glasses and oxynitrides", "design": {"base": "Si", "second": "Al", "second_percent": 33, "third": "Ge", "third_percent": 21, "fourth": null, "fourth_percent": 0, "nitrogen": 0}, "nominal_atomic_percent": {"Al": 11.64, "Ge": 7.41, "O": 64.73, "Si": 16.23}, "method": "The learned potential PET-MAD-S 1.6 cooled 6 melts of about 101 atoms (starting temperature 3700 to 4300 K) at 81 to 95 K/ps, with its pressure corrected to DFT's, to 45% of their starting temperature, and then to 300 K in a few ps. r²SCAN+rVV10 then relaxed each glass's atoms and volume at 0 K. Springs kept the hot anions from pairing. So fast a quench leaves more disorder than a real glass has, and the composition may really crystallise or unmix. VASP then calculated the cells in r²SCAN+rVV10 at one k-point, without spin. A cell counts as relaxed if no force is over 0.15 eV/Å. A learned potential proposes how the ions follow a strain or a field, and directions in which it slides are pinned. That can leave one cell's modulus a fifth too high. The moduli are Voigt's averages, an upper bound. Neighbours are counted within 1.32 times the cation's usual distance to its three nearest anions, and their means are over the cations. The mean bond length averages each kind of bond's median. The formation energy is from the elements' crystals and molecules, whose runs had their own cutoff and k-meshes, with no correction. The electrons' responses are plain r²SCAN's. The spectrum is of independent electrons on a finer mesh, with the empty bands raised by HSE06's shift. Tauc's line is fitted where α is 30,000 to 100,000 per cm, and no gap is given where it ends well below the cells' lowest transitions. The index is at 633 nm, from ε∞ in a finite field, with that spectrum's dispersion.", "check_against_measurements": {"summary": "Against measurements on dense films and bulk glasses of oxides and oxynitrides, this method's mean error, and its root-mean-square error in a change, were: density 1% low and 5% (45 cases); Young's modulus 18% low and 21% (29 cases); index 1% high and 3% (34 cases); dielectric constant κ 3% low and 37% (76 cases); Tauc gap 13% low and 23% (31 cases, and 1 with no value). Over amorphous materials of all sorts, they were 1% high and 2% for 50 bond lengths, and 1% high and 13% for 53 coordination numbers. No formation energy or thermal conductivity was compared.", "properties": {"density": {"bar": "met", "least_change_taken_as_resolved": "12%"}, "Young's modulus": {"bar": "missed, with an error in a change of 21% (23% among films), against a bar of 11% and 64% for predicting no change", "least_change_taken_as_resolved": "26%"}, "refractive index": {"bar": "missed, with an error in a change of 4.1% among films, against a bar of 3.5% and 19% for predicting no change", "least_change_taken_as_resolved": "7%"}, "dielectric constant κ": {"bar": "missed, with an error in a change of 37% (45% among films), against a bar of 15% and 90% for predicting no change", "least_change_taken_as_resolved": "45%"}, "Tauc gap": {"bar": "missed, with an error in a change of 23%, against a bar of 9% and 39% for predicting no change", "least_change_taken_as_resolved": "26%"}, "mean bond length": {"bar": "missed, with an error in a change of 2.7% among films, against a bar of 2% and 22% for predicting no change", "least_change_taken_as_resolved": "4%"}, "mean coordination number": {"bar": "missed, with an error in a change of 13% (15% among films), against a bar of 10% and 69% for predicting no change", "least_change_taken_as_resolved": "17%"}}}, "density_g_per_cm3": {"mean": 2.781, "standard_error": 0.057, "cells": 6}, "youngs_modulus_gpa": {"mean": 65.932, "standard_error": 3.129, "cells": 6}, "refractive_index": {"mean": 1.555, "standard_error": 0.017, "cells": 4}, "static_dielectric_constant": {"mean": 5.729, "standard_error": 0.463, "cells": 4}, "tauc_gap_ev": {"mean": 5.612, "standard_error": 0.088, "cells": 4}, "mean_coordination": {"mean": 4.089, "standard_error": 0.02, "cells": 6}, "mean_bond_length_angstrom": {"mean": 1.697, "standard_error": 0.004, "cells": 6}, "formation_energy_ev_per_atom": {"mean": -2.72, "standard_error": 0.013, "cells": 6}, "reuss_lower_bound_on_youngs_modulus_gpa": 52.018, "neighbours": {"Al": {"O": {"number": 4.2, "median_distance_angstrom": 1.77}}, "Ge": {"O": {"number": 4.089, "median_distance_angstrom": 1.744}}, "O": {"Al": {"number": 0.752, "median_distance_angstrom": 1.77}, "Ge": {"number": 0.471, "median_distance_angstrom": 1.744}, "Si": {"number": 1.005, "median_distance_angstrom": 1.621}}, "Si": {"O": {"number": 4.01, "median_distance_angstrom": 1.621}}}, "spectrum": {"note": "Near and below the gap it includes the defect states that so fast a quench leaves.", "photon_energy_ev": [4.6, 5.1, 5.6, 6.1, 6.6, 7.1, 7.6, 8.1, 8.6], "epsilon_2": [0.0, 0.01, 0.026, 0.065, 0.187, 0.392, 0.541, 0.636, 0.733]}, "notes_on_the_results": {"remarks": ["HSE06's highest filled and lowest empty levels at Γ, which may be a defect's, lie 4.90, 5.36, 4.96, 5.21 eV apart in the cells. It puts the six levels on each side of the gap 1.30 eV further apart, on average, than r²SCAN does.", "Tauc's line is fitted to the cells' mean r²SCAN spectrum of independent electrons, raised by that much, where α is 30,000 to 100,000 cm⁻¹. α first reaches 10,000 cm⁻¹ at 6.05 eV and 100,000 cm⁻¹ at 7.40 eV.", "The cells' own indices are 1.594, 1.520, 1.535, 1.570, and those cells' mean density is 2.790 g/cm³."]}, "run_times": ["melt and quench on the learned potential PET-MAD-S 1.6 (with VASP's single points, to correct its pressure), 6 runs (97 to 102 atoms): 6,846 to 8,153 s each on 4 vCPUs (AMD EPYC).", "r²SCAN+rVV10 relaxation in VASP, 6 runs (97 to 102 atoms): 426 to 1,201 s each on 16 vCPUs (AMD EPYC, Intel Xeon).", "r²SCAN response to a field in VASP, 4 runs (99 to 102 atoms): 1,570 to 2,374 s each on 16 vCPUs (AMD EPYC).", "r²SCAN+rVV10 force constants in VASP, 4 runs (99 to 102 atoms): 1,081 to 1,511 s each on 16 vCPUs (AMD EPYC, Intel Xeon).", "r²SCAN+rVV10 elastic constants in VASP, 6 runs (97 to 102 atoms): 1,510 to 2,829 s each on 16 vCPUs (AMD EPYC, Intel Xeon).", "HSE06 levels in VASP, 4 runs (99 to 102 atoms): 152 to 288 s each on 16 vCPUs (AMD EPYC).", "r²SCAN optical spectrum in VASP, 4 runs (99 to 102 atoms): 500 to 932 s each on 16 vCPUs (AMD EPYC).", "r²SCAN response to a field in VASP (again, by damped steps, as the Born charges had missed their sum rule) (102 atoms): 2,623 s on 16 vCPUs (AMD EPYC)."]}